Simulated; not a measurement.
{"formula": "MgVO3", "space_group": "Pnma", "property": "electric field gradients and quadrupole couplings", "method": {"name": "r²SCAN+U (U = 1 eV on V)", "program": "dft", "known_error": "In our tests on 74 crystals, none a known magnet or with a U, 83 quadrupole couplings lay typically 10% from the measured ones, but small ones can be far off, and in four salts with nearly degenerate d orbitals Fe's Mössbauer splittings were mostly 1.6 to 3 times too large."}, "notes": ["The gradients are for atoms at rest. Vzz is the tensor's principal value of largest size. A coupling is the size of eQVzz/h, for the isotope's tabulated quadrupole moment Q (Stone, IAEA, INDC(NDS)-0833, 2021). A site's number counts its element's sites in the structure's order.", "The gradients are those of the magnetic state, whose order, uneven filling of the orbitals or slight distortion can give a site a gradient or an asymmetry that the structure's symmetry forbids. Where it makes a site's atoms differ, the largest is given. An NQR line leaves out the hyperfine field of that order, which would split it.", "The remaining notes are on the crystal's structure and ground state.", "r²SCAN+U can choose the wrong magnetic order, or give one to a crystal that really has none.", "A U can give moments to a compound with one d electron that really has none, as it does the metal SrVO₃, and VO₂, whose ions really pair."], "caution": "Some of these results are doubtful; see the notes after them.", "values": {"sites": {"Mg": {"Vzz_1e21_V_per_m2": -1.63, "asymmetry": 0.8, "isotope": "25Mg", "quadrupole_coupling_size_MHz": 7.85, "highest_NQR_line_MHz": 2.14}, "V": {"Vzz_1e21_V_per_m2": 3.23, "asymmetry": 0.88, "Vzz_axis": "at 19° to its shortest bond (to O)", "isotope": "51V", "quadrupole_coupling_size_MHz": 4.06, "highest_NQR_line_MHz": 0.797}, "O1": {"Vzz_1e21_V_per_m2": 4.6, "asymmetry": 0.06, "isotope": "17O", "quadrupole_coupling_size_MHz": 2.85, "highest_NQR_line_MHz": 0.854}, "O2": {"Vzz_1e21_V_per_m2": 2.58, "asymmetry": 0.67, "isotope": "17O", "quadrupole_coupling_size_MHz": 1.6, "highest_NQR_line_MHz": 0.446}}}, "structure": {"cell": {"a": 5.155, "b": 7.388, "c": 5.002}, "sites": [["Mg", "4c", 0.0567, 0.25, 0.4918], ["V", "4a", 0, 0, 0], ["O", "4c", 0.4417, 0.25, 0.6224], ["O", "8d", 0.1979, 0.5642, 0.6754]], "relaxed_in": "r²SCAN+U (U = 1 eV on V)", "starting_structure": "a calculated one from the Alexandria database"}, "ground_state": {"method": "r²SCAN+U", "program": "dft", "energy_above_hull_meV_per_atom": 79, "magnetic_order": "antiferromagnetic"}, "notes_on_the_results": {"notes": ["By Löwdin's projections, V's d orbitals hold 3.18 electrons, and dxy + dx²−y² − (dxz + dyz)/2 − dz² is +0.49, with z along the axis of Vzz. These counts move charge from anions to cations, so they compare only between sites with like neighbours, and to about 0.03 electron. A positive imbalance makes Vzz more positive, but uneven p orbitals, which aren't counted, often outweigh it.", "Where the asymmetry is near 1, Vzz's sign and axis say little.", "The remaining notes are on the crystal's structure and ground state.", "The crystal lies 79 meV per atom above another structure of this formula, one from the Materials Project in space group Cmcm.", "The electrons with a U may settle in several states, and this is the lowest that a search found in this cell."]}, "run_times": {"this_property": ["r²SCAN+U single point with electric field gradients (20 atoms, 192 k-points, spin-polarised): 26 s on 16 vCPUs (AMD EPYC).", "r²SCAN+U single point (20 atoms, 192 k-points, spin-polarised): 39 s on 16 vCPUs (AMD EPYC).", "Together these used 17 vCPU-minutes."]}}